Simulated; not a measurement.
{"material": "amorphous Si₅₂B₂₄P₁₇Zn₇ oxide", "family": "silicate glasses and oxynitrides", "design": {"base": "Si", "second": "Zn", "second_percent": 7, "third": "P", "third_percent": 17, "fourth": "B", "fourth_percent": 24, "nitrogen": 0}, "nominal_atomic_percent": {"B": 8.29, "O": 65.46, "P": 5.87, "Si": 17.96, "Zn": 2.42}, "method": "The learned potential PET-MAD-S 1.6 cooled 6 melts of about 99 atoms (starting temperature 3800 to 4500 K) at 110 to 120 K/ps, with its pressure corrected to DFT's, to 45% of their starting temperature, and then to 300 K in a few ps. r²SCAN+rVV10 then relaxed each glass's atoms and volume at 0 K. Springs kept the hot anions from pairing. So fast a quench leaves more disorder than a real glass has, and the composition may really crystallise or unmix. VASP then calculated the cells in r²SCAN+rVV10 at one k-point, without spin. A cell counts as relaxed if no force is over 0.15 eV/Å. A learned potential proposes how the ions follow a strain or a field, and directions in which it slides are pinned. That can leave one cell's modulus a fifth too high. The moduli are Voigt's averages, an upper bound. Neighbours are counted within 1.32 times the cation's usual distance to its three nearest anions, and their means are over the cations. The mean bond length averages each kind of bond's median. The formation energy is from the elements' crystals and molecules, whose runs had their own cutoff and k-meshes, with no correction. The electrons' responses are plain r²SCAN's. The spectrum is of independent electrons on a finer mesh, with the empty bands raised by HSE06's shift. Tauc's line is fitted where α is 30,000 to 200,000 per cm, and no gap is given where it ends well below the cells' lowest transitions. The index is at 633 nm, from ε∞ in a finite field, with that spectrum's dispersion.", "check_against_measurements": {"summary": "Against measurements on dense films and bulk glasses of oxides and oxynitrides, this method's mean error, and its root-mean-square error in a change, were: density 1% low and 5% (45 cases); Young's modulus 18% low and 21% (29 cases); index 1% high and 3% (34 cases); dielectric constant κ 3% low and 37% (76 cases); Tauc gap 13% low and 23% (31 cases, and 1 with no value). Over amorphous materials of all sorts, they were 1% high and 2% for 50 bond lengths, and 1% high and 13% for 53 coordination numbers. No formation energy or thermal conductivity was compared.", "properties": {"density": {"bar": "met", "least_change_taken_as_resolved": "12%"}, "Young's modulus": {"bar": "missed, with an error in a change of 21% (23% among films), against a bar of 11% and 64% for predicting no change", "least_change_taken_as_resolved": "26%"}, "refractive index": {"bar": "missed, with an error in a change of 4.1% among films, against a bar of 3.5% and 19% for predicting no change", "least_change_taken_as_resolved": "7%"}, "dielectric constant κ": {"bar": "missed, with an error in a change of 37% (45% among films), against a bar of 15% and 90% for predicting no change", "least_change_taken_as_resolved": "57%"}, "Tauc gap": {"bar": "missed, with an error in a change of 23%, against a bar of 9% and 39% for predicting no change", "least_change_taken_as_resolved": "26%"}, "mean bond length": {"bar": "missed, with an error in a change of 2.7% among films, against a bar of 2% and 22% for predicting no change", "least_change_taken_as_resolved": "4%"}, "mean coordination number": {"bar": "missed, with an error in a change of 13% (15% among films), against a bar of 10% and 69% for predicting no change", "least_change_taken_as_resolved": "17%"}}}, "density_g_per_cm3": {"mean": 2.343, "standard_error": 0.052, "cells": 6}, "youngs_modulus_gpa": {"mean": 48.766, "standard_error": 2.002, "cells": 6}, "refractive_index": {"mean": 1.485, "standard_error": 0.014, "cells": 4}, "static_dielectric_constant": {"mean": 4.325, "standard_error": 0.203, "cells": 4}, "tauc_gap_ev": {"mean": 6.81, "standard_error": 0.127, "cells": 4}, "mean_coordination": {"mean": 3.767, "standard_error": 0.024, "cells": 6}, "mean_bond_length_angstrom": {"mean": 1.576, "standard_error": 0.004, "cells": 6}, "formation_energy_ev_per_atom": {"mean": -2.659, "standard_error": 0.006, "cells": 6}, "reuss_lower_bound_on_youngs_modulus_gpa": 37.092, "neighbours": {"B": {"O": {"number": 3.122, "median_distance_angstrom": 1.374}}, "O": {"B": {"number": 0.392, "median_distance_angstrom": 1.374}, "P": {"number": 0.359, "median_distance_angstrom": 1.539}, "Si": {"number": 1.103, "median_distance_angstrom": 1.62}, "Zn": {"number": 0.136, "median_distance_angstrom": 1.899}}, "P": {"O": {"number": 4.0, "median_distance_angstrom": 1.539}}, "Si": {"O": {"number": 4.019, "median_distance_angstrom": 1.62}}, "Zn": {"O": {"number": 3.533, "median_distance_angstrom": 1.899}}}, "spectrum": {"note": "Near and below the gap it includes the defect states that so fast a quench leaves.", "photon_energy_ev": [5.8, 6.3, 6.8, 7.3, 7.8, 8.3, 8.8, 9.3, 9.8], "epsilon_2": [0.009, 0.046, 0.052, 0.092, 0.145, 0.221, 0.318, 0.544, 0.863]}, "notes_on_the_results": {"remarks": ["HSE06's highest filled and lowest empty levels at Γ, which may be a defect's, lie 5.74, 6.38, 5.94, 5.82 eV apart in the cells. It puts the six levels on each side of the gap 1.19 eV further apart, on average, than r²SCAN does.", "Tauc's line is fitted to the cells' mean r²SCAN spectrum of independent electrons, raised by that much, where α is 30,000 to 200,000 cm⁻¹. α first reaches 10,000 cm⁻¹ at 6.80 eV and 100,000 cm⁻¹ at 9.00 eV.", "The cells' own indices are 1.451, 1.519, 1.495, 1.475, and those cells' mean density is 2.320 g/cm³."]}, "run_times": ["melt and quench on the learned potential PET-MAD-S 1.6 (with VASP's single points, to correct its pressure), 6 runs (98 to 101 atoms): 5,895 to 13,423 s each on 4 vCPUs (AMD EPYC).", "r²SCAN+rVV10 relaxation in VASP, 6 runs (98 to 101 atoms): 655 to 2,079 s each on 16 vCPUs (AMD EPYC, Intel Xeon).", "r²SCAN response to a field in VASP, 4 runs (99 to 101 atoms): 833 to 2,782 s each on 16 vCPUs (AMD EPYC, Intel Xeon).", "r²SCAN+rVV10 force constants in VASP, 4 runs (99 to 101 atoms): 818 to 2,568 s each on 16 vCPUs (AMD EPYC, Intel Xeon).", "r²SCAN+rVV10 elastic constants in VASP, 6 runs (98 to 101 atoms): 1,675 to 3,442 s each on 16 vCPUs (AMD EPYC, Intel Xeon).", "HSE06 levels in VASP, 4 runs (99 to 101 atoms): 170 to 222 s each on 16 vCPUs (AMD EPYC, Intel Xeon).", "r²SCAN optical spectrum in VASP, 4 runs (99 to 101 atoms): 387 to 939 s each on 16 vCPUs (AMD EPYC).", "r²SCAN response to a field in VASP (again, by damped steps, as the Born charges had missed their sum rule), 3 runs (99 to 101 atoms): 1,057 to 5,117 s each on 16 vCPUs (AMD EPYC, Intel Xeon)."]}